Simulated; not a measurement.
{"formula": "MgGaSn2", "space_group": "P4/mmm", "property": "orbital make-up of the electronic states", "method": {"name": "r²SCAN, with Löwdin's projections of the states", "program": "our DFT code", "known_error": "In our tests on 61 crystals, our DFT code and VASP agreed within 0.05 eV on a centre and 1 point on a share nine times in ten, but another choice of orbitals often changes a share by 10 to 60% of itself, and typically moves a centre by 0.1 eV, or by 0.3 for an early metal's d and 0.7 for a metal's p."}, "notes": ["Our DFT code projects the states on free atoms' orbitals, made orthogonal by Löwdin's method, and our own script averages over energy, so counts and shares are approximate.", "A shell's centre is the mean energy of the middle 80% of its filled states, over all its element's atoms, and its marks are the means around their 10% and 90% points. Its count includes its share of the bonds, so a formally empty shell has one too.", "Energies are from the Fermi level, and states are counted down to −17 eV. A shell may have gaps between its marks, so its centre is a mean and needn't be a level. Weight in a distant band can pull a mark far out, and the centre too.", "Densities of states are of both spins, and are converged to about 5%, except beside narrow peaks and in dips. Those at the Fermi level are averaged over about 0.1 eV, so beside a steep edge they take in its tail.", "The rest of the states lies in shells that aren't named, such as most elements' outer s, or in no orbital, as between the atoms. Most metals' empty p shells aren't projected on, so their neighbours' counts and shares take in part of that weight.", "These states are calculated without spin–orbit coupling, which would split Sn 5p.", "The remaining notes are on the crystal's structure and ground state.", "r²SCAN puts grey tin, the reference for Sn, about 0.1 eV per atom too far below white tin, the metal (against the real difference in Mehl et al., arXiv:2010.07168). So a metal's formation energy can be about 0.1 eV too high for each Sn atom, as our fit to measured intermetallics also finds, with a wide scatter. That changes its energy above the hull only where elemental Sn is a competing phase."], "caution": "The crystal's structure or ground state is in some doubt; see the notes after the results.", "values": {"filled_shells": {"Ga 4s": {"electrons_per_atom": 1.5, "centre_eV": -4.8, "lower_mark_eV": -9.3, "upper_mark_eV": -1.1}, "Ga 4p": {"electrons_per_atom": 1.6, "centre_eV": -4.58, "lower_mark_eV": -9.5, "upper_mark_eV": -0.8}, "Sn 5s": {"electrons_per_atom": 1.6, "centre_eV": -6.79, "lower_mark_eV": -9.9, "upper_mark_eV": -1.9}, "Sn 5p": {"electrons_per_atom": 2.8, "centre_eV": -3.15, "lower_mark_eV": -7.5, "upper_mark_eV": -0.6}}, "states_at_the_fermi_level_per_eV_per_atom": 0.39, "mean_states_per_eV_per_atom_in_ranges_from_the_fermi_level": {"−1.5 to 0 eV": 0.41, "−0.3 to 0 eV": 0.42, "0 to 0.3 eV": 0.39, "0 to 1.5 eV": 0.44}, "shares_at_the_fermi_level_percent": {"Sn 5p": 56, "Ga 4p": 14, "Sn 5s": 10, "Ga 4s": 9, "the rest": 12}, "states_at_the_fermi_level_per_eV_per_atom_of_its_element": {"Ga 4s": 0.13, "Ga 4p": 0.21, "Sn 5s": 0.075, "Sn 5p": 0.44}}, "structure": {"cell": {"a": 3.332, "c": 8.41}, "sites": [["Mg", "1a", 0, 0, 0], ["Ga", "1b", 0, 0, 0.5], ["Sn", "2h", 0.5, 0.5, 0.2523]], "relaxed_in": "r²SCAN", "starting_structure": "a calculated one from the Alexandria database"}, "ground_state": {"method": "r²SCAN", "program": "our DFT code", "energy_above_hull_meV_per_atom": 182, "magnetic_order": "none"}, "notes_on_the_results": {"notes": ["Within 1.5 eV of the Fermi level the density of states, per eV and atom and averaged over about 0.1 eV, is highest (0.51) at +1.40 eV. Within 1.5 eV of the Fermi level it is lowest (0.37) at −0.90 eV.", "The remaining notes are on the crystal's structure and ground state.", "The crystal's relaxation moved far from the starting structure."]}, "run_times": {"this_property": ["Our DFT code, r²SCAN single point with density of states (4 atoms, 605 k-points, 3,200-point k-mesh for the density of states): 48 s on 4 vCPUs (Intel Xeon)."]}}